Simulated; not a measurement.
{"material": "Hf0.5Zr0.5O2 with Ba on 6.25% of the cation sites and compensating vacancies on 3.12% of the O sites, as a (001) film at 0% biaxial strain", "wanted": "its permittivity, stiffness and piezoelectric constants", "series": ["Hf0.5Zr0.5O2 with n Ba on cation sites and n anion vacancies, in a cell of 32 formula units, as a (001) film at 0% strain: the number n changes", "Hf0.5Zr0.5O2 with 2 X on cation sites and 2 anion vacancies, in a cell of 32 formula units, as a (001) film at 0% strain: the element X changes", "Fluorite oxides with 2 Ba on cation sites and 2 anion vacancies, in a cell of 32 formula units, as a (001) film at 0% strain: the host changes", "Hf0.5Zr0.5O2 with 2 Ba on cation sites and 2 anion vacancies, in a cell of 32 formula units, as a (001) film: the strain changes"], "method": "Plane-wave PAW DFT in our DFT code, at 0 K, in a neutral periodic cell of 32 formula units, Hf15Zr15Ba2O62, with a smooth cutoff centred at 570 eV (510 in HSE06). Structures were searched with the learned potential PET-MAD, and relaxed on the forces of r²SCAN+rVV10. The cations are in one fixed quasi-random arrangement. Vacancies and guest anions are on the lowest sites that a search of each stress-free phase found. The search for the tetragonal phase leans against forms in which Hf and Zr lose their eighth bond, so such a form can lie lower. The film is a bulk cell with no surfaces, whose plane is held at this strain from the same composition's stress-free polar phase (positive is tensile). It can stretch and shear out of that plane. The other phases are clamped to that plane, each in the lowest of the orientations that fit it best. One that wasn't found may last in an orientation that fits less well. Values in r²SCAN, PBEsol and LDA are each relaxed again in that functional, on its own lattice. Gaps are between the last filled and the first empty level on four k-points that include Γ, after a search for lower electronic states, and HSE06's are on the r²SCAN+rVV10 structures. Optical permittivities and Born charges are by perturbation theory, on k-points that our DFT code refines. The ions' harmonic response, the stiffness and the Berry phases are by finite differences on the k-point (¼, ¼, ¼).", "definitions": "Permittivities are relative and at fixed strain, stiffnesses are at fixed field, and piezoelectric constants are the proper ones. All are those of one domain, with no part from moving walls, hopping defects or a change of phase. Axes 1, 2 and 3 are x, y and z, which lie along or near each cell's a, b and c. In the polar phase a is the long axis, and c points along the polarisation as counted from the fluorite structure. The tetragonal phase has a cell like the fluorite's, and its fourfold axis is that of its largest shift, which is usually a. d33f is along the normal of the film, with the plane across it clamped. A mean is a third of the trace. Stiffnesses are the slopes of the stress in the strained state, and C13 is that of σ3. The effective polar frequency is that at which one vibration with all the Born charges' strength would give the ions' part of the permittivity. The shifts are means along axis 3, for a field or a strain along it, and linearity is tested only there. Coordinations are Hoppe's effective ones.", "known_errors": ["Mean errors of r²SCAN+rVV10 against measurements at room temperature, with marks that were set beforehand: monoclinic and polar fluorites' static permittivity, 17% on 4 values (mark 25%); bulk yttria-stabilised zirconia's static permittivity, 21% on 4 values (mark 20%) and 44% on 1 change with doping, which misses; doped tetragonal and cubic films' static permittivity, 41% on 6 values (mark 25%), which misses; yttria-stabilised zirconia's optical permittivity, 9% on 1 value (mark 10%).", "For HfO2 and its alloys alone, the sizes were off by these amounts: static permittivity −31 to +145% (8 values).", "For ZrO2 and its alloys alone, the sizes were off by these amounts: static permittivity −11 to +27% (6 values); optical permittivity +9% (1 value).", "Laboratories differ by up to about half on these permittivities. Stiffnesses, piezoelectric constants, strained films and uncompensated vacancies weren't checked against measurements.", "Against denser k-meshes, in one or two doped cells, the semilocal permittivities, stiffnesses and e33 moved by 0.2% at most, and the shears' e by under 2%, but the one k-point splits tetragonal HfO2's two equal principal values by up to 6%.", "In 16 polar cells VASP, along our DFT code's patterns of shifts, differed on average by 2.9% in the ions' part of ε33, 3.7% in e33 and 0.6% in C33.", "In 3 doped hafnias, the standard deviation between two or three quasi-random arrangements was 0 to 2% in the monoclinic phase's mean static permittivity, 1 to 5% in the polar one's, 18 to 39% in the tetragonal one's and 7 to 43% in e33.", "In 5 doped zirconias, the standard deviation between two or three quasi-random arrangements was 0 to 1% in the monoclinic phase's mean static permittivity, 1 to 10% in the polar one's, 2 to 7% in the tetragonal one's and 3 to 32% in e33."], "doubts": ["Some of these results are doubtful; see the notes after them."], "phases": {"polar orthorhombic (Pca2₁)": {"mean_static_permittivity": {"r²SCAN+rVV10": 23.5, "r²SCAN": 24.4, "PBEsol": 24.9, "LDA": 23.3}, "static_permittivity_normal_to_the_film": {"r²SCAN+rVV10": 25.9, "r²SCAN": 26.8, "PBEsol": 26.9, "LDA": 25.3}, "static_permittivity_11_22_33": {"r²SCAN+rVV10": [21.1, 23.4, 25.9], "r²SCAN": [22.0, 24.5, 26.8], "PBEsol": [22.6, 25.3, 26.9], "LDA": [21.1, 23.6, 25.3]}, "mean_optical_permittivity": {"r²SCAN+rVV10": 4.84, "r²SCAN": 4.8, "PBEsol": 5.26, "LDA": 5.27}, "e33_C_per_m2": {"r²SCAN+rVV10": -1.57, "r²SCAN": -1.4, "PBEsol": -1.51, "LDA": -1.77}, "e31_C_per_m2": {"r²SCAN+rVV10": -1.53, "r²SCAN": -1.8, "PBEsol": -1.48, "LDA": -1.17}, "e32_C_per_m2": {"r²SCAN+rVV10": -2.0, "r²SCAN": -2.01, "PBEsol": -1.94, "LDA": -1.91}, "e15_C_per_m2": {"r²SCAN+rVV10": -0.3, "r²SCAN": -0.4, "PBEsol": -0.32, "LDA": -0.19}, "e24_C_per_m2": {"r²SCAN+rVV10": 0.5, "r²SCAN": 0.48, "PBEsol": 0.53, "LDA": 0.55}, "d33f_pm_per_V": {"r²SCAN+rVV10": -4.8, "r²SCAN": -4.28, "PBEsol": -4.81, "LDA": -5.45}, "C11_C22_C33_GPa": {"r²SCAN+rVV10": [352, 325, 337], "r²SCAN": [329, 325, 340], "PBEsol": [336, 314, 325], "LDA": [371, 328, 333]}, "C23_C13_C12_GPa": {"r²SCAN+rVV10": [106, 103, 128], "r²SCAN": [106, 96, 117], "PBEsol": [104, 103, 125], "LDA": [109, 118, 143]}, "C44_C55_C66_GPa": {"r²SCAN+rVV10": [87, 80, 105], "r²SCAN": [85, 73, 99], "PBEsol": [81, 74, 98], "LDA": [86, 83, 108]}, "gap_eV": {"r²SCAN+rVV10": 4.25, "r²SCAN": 4.27, "PBEsol": 3.72, "LDA": 3.7, "HSE06": 5.32}, "lattice_constants_A": {"r²SCAN+rVV10": [5.297, 5.035, 5.121], "r²SCAN": [5.313, 5.051, 5.138], "PBEsol": [5.286, 5.033, 5.115], "LDA": [5.24, 4.992, 5.069]}, "what_explains_them_in_r²SCAN+rVV10": {"angles_deg": [90.1, 90.1, 90.0], "volume_per_cation_site_A3": 34.15, "density_g_per_cm3": 8.073, "by_element": {"Ba": {"coordination": 6.8, "bond_A": 2.607, "bader_charge_e": 1.53, "mean_born_charge_e": 2.85, "shift_against_O_pm_per_MV_per_cm": 0.53, "shift_against_O_pm_per_percent_of_strain": -1.73}, "Hf": {"coordination": 6.6, "bond_A": 2.127, "bader_charge_e": 2.72, "mean_born_charge_e": 5.21, "shift_against_O_pm_per_MV_per_cm": 0.89, "shift_against_O_pm_per_percent_of_strain": -1.07}, "Zr": {"coordination": 6.4, "bond_A": 2.138, "bader_charge_e": 2.68, "mean_born_charge_e": 5.27, "shift_against_O_pm_per_MV_per_cm": 0.94, "shift_against_O_pm_per_percent_of_strain": -1.23}, "O": {"coordination": 3.2, "bond_A": 2.133, "bader_charge_e": -1.35, "mean_born_charge_e": -2.63}}, "mean_stress_in_the_plane_GPa": 0.0, "anions'_mean_polar_shift_A": 0.295, "vacancies'_and_guest_anions'_sites": [{"what": "anion vacancy", "bonded_sites": ["Ba", "Hf", "Zr"], "nearest_dopant_A": 2.0, "nearest_vacancy_A": 7.0}, {"what": "anion vacancy", "bonded_sites": ["Ba", "Hf", "Zr"], "nearest_dopant_A": 2.0, "nearest_vacancy_A": 7.0}], "effective_polar_frequency_per_cm": 296, "ions'_part_of_the_permittivity_33": {"linear": 21.1, "between fields of ±1 MV/cm": 21.1}, "with_the_ions_clamped": {"e33_C_per_m2": 0.55, "C33_GPa": 406}, "ions'_part_of_e33_C_per_m2": {"linear": -2.12, "between strains of ±0.5%": -2.12}}}, "tetragonal (P4₂/nmc)": {"orientation": "It has its fourfold axis in the film's plane.", "mean_static_permittivity": {"r²SCAN+rVV10": 27.2, "r²SCAN": 28.2, "PBEsol": 28.5, "LDA": 27.1}, "static_permittivity_normal_to_the_film": {"r²SCAN+rVV10": 30.9, "r²SCAN": 32.3, "PBEsol": 32.1, "LDA": 30.2}, "static_permittivity's_principal_values": {"r²SCAN+rVV10": [23.0, 27.9, 30.9], "r²SCAN": [23.1, 29.1, 32.3], "PBEsol": [24.6, 28.9, 32.1], "LDA": [24.0, 27.3, 30.2]}, "mean_optical_permittivity": {"r²SCAN+rVV10": 4.82, "r²SCAN": 4.79, "PBEsol": 5.24, "LDA": 5.25}, "gap_eV": {"r²SCAN+rVV10": 4.38, "r²SCAN": 4.4, "PBEsol": 3.9, "LDA": 3.89, "HSE06": 5.52}, "lattice_constants_A": {"r²SCAN+rVV10": [5.297, 5.035, 5.123], "r²SCAN": [5.313, 5.051, 5.135], "PBEsol": [5.286, 5.033, 5.114], "LDA": [5.24, 4.992, 5.071]}, "share_of_Hf_and_Zr_with_eight_bonds_of_those_that_vacancies_allow": {"r²SCAN+rVV10": 0.36, "r²SCAN": 0.31, "PBEsol": 0.31, "LDA": 0.4}, "what_explains_them_in_r²SCAN+rVV10": {"angles_deg": [90.0, 89.5, 90.0], "volume_per_cation_site_A3": 34.16, "density_g_per_cm3": 8.071, "by_element": {"Ba": {"coordination": 7.4, "bond_A": 2.609, "bader_charge_e": 1.54, "mean_born_charge_e": 2.84, "shift_against_O_pm_per_MV_per_cm": 1.03}, "Hf": {"coordination": 6.5, "bond_A": 2.125, "bader_charge_e": 2.72, "mean_born_charge_e": 5.22, "shift_against_O_pm_per_MV_per_cm": 1.0}, "Zr": {"coordination": 6.6, "bond_A": 2.148, "bader_charge_e": 2.68, "mean_born_charge_e": 5.31, "shift_against_O_pm_per_MV_per_cm": 1.1}, "O": {"coordination": 3.3, "bond_A": 2.141, "bader_charge_e": -1.36, "mean_born_charge_e": -2.64}}, "mean_stress_in_the_plane_GPa": -0.9, "anions'_mean_tetragonal_shift_along_a_b_c_A": [0.26, 0.01, 0.05], "vacancies'_and_guest_anions'_sites": [{"what": "anion vacancy", "bonded_sites": ["Ba", "Hf", "Zr", "Zr"], "nearest_dopant_A": 2.1, "nearest_vacancy_A": 5.7}, {"what": "anion vacancy", "bonded_sites": ["Ba", "Hf", "Hf", "Zr"], "nearest_dopant_A": 2.1, "nearest_vacancy_A": 5.7}], "effective_polar_frequency_per_cm": 269, "ions'_part_of_the_permittivity_33": {"linear": 26.0, "between fields of ±1 MV/cm": 26.0}}}, "monoclinic (P2₁/c)": {"orientation": "It has its long axis (when stress-free) along the film's normal and its twofold axis in the film's plane.", "mean_static_permittivity": {"r²SCAN+rVV10": 19.0, "r²SCAN": 19.6, "PBEsol": 20.0, "LDA": 18.8}, "static_permittivity_normal_to_the_film": {"r²SCAN+rVV10": 16.5, "r²SCAN": 17.0, "PBEsol": 17.2, "LDA": 16.1}, "static_permittivity's_principal_values": {"r²SCAN+rVV10": [15.8, 20.4, 20.8], "r²SCAN": [16.3, 20.8, 21.6], "PBEsol": [16.6, 21.4, 21.9], "LDA": [15.6, 20.4, 20.4]}, "mean_optical_permittivity": {"r²SCAN+rVV10": 4.72, "r²SCAN": 4.69, "PBEsol": 5.11, "LDA": 5.13}, "gap_eV": {"r²SCAN+rVV10": 4.36, "r²SCAN": 4.35, "PBEsol": 3.8, "LDA": 3.8, "HSE06": 5.45}, "lattice_constants_A": {"r²SCAN+rVV10": [5.297, 5.035, 5.281], "r²SCAN": [5.313, 5.051, 5.313], "PBEsol": [5.286, 5.033, 5.291], "LDA": [5.24, 4.992, 5.239]}, "what_explains_them_in_r²SCAN+rVV10": {"angles_deg": [98.0, 90.0, 90.0], "volume_per_cation_site_A3": 34.87, "density_g_per_cm3": 7.906, "by_element": {"Ba": {"coordination": 5.9, "bond_A": 2.576, "bader_charge_e": 1.54, "mean_born_charge_e": 2.88, "shift_against_O_pm_per_MV_per_cm": 0.62}, "Hf": {"coordination": 6.6, "bond_A": 2.122, "bader_charge_e": 2.71, "mean_born_charge_e": 5.15, "shift_against_O_pm_per_MV_per_cm": 0.49}, "Zr": {"coordination": 6.5, "bond_A": 2.135, "bader_charge_e": 2.67, "mean_born_charge_e": 5.2, "shift_against_O_pm_per_MV_per_cm": 0.49}, "O": {"coordination": 3.3, "bond_A": 2.131, "bader_charge_e": -1.35, "mean_born_charge_e": -2.6}}, "mean_stress_in_the_plane_GPa": -0.6, "vacancies'_and_guest_anions'_sites": [{"what": "anion vacancy", "bonded_sites": ["Ba", "Hf", "Zr"], "nearest_dopant_A": 2.1, "nearest_vacancy_A": 7.5}, {"what": "anion vacancy", "bonded_sites": ["Ba", "Hf", "Zr"], "nearest_dopant_A": 2.1, "nearest_vacancy_A": 7.5}], "effective_polar_frequency_per_cm": 333, "ions'_part_of_the_permittivity_33": {"linear": 12.0, "between fields of ±1 MV/cm": 12.0}}}}, "r²SCAN+rVV10_structure_of_the_polar_phase": {"cell_A": [[10.594, 0.0, 0.0], [0.0, 10.07, 0.0], [-0.018, -0.023, 10.242]], "fractional_positions": {"Ba": "0.0082 0.0340 0.0085; 0.7431 0.5301 0.7603", "Hf": "0.9802 0.9862 0.5031; 0.0201 0.7532 0.2486; 0.9802 0.4909 0.5000; 0.0106 0.2595 0.7394; 0.7334 0.7597 0.4906; 0.7302 0.2571 0.5030; 0.4984 0.7640 0.7381; 0.5149 0.7550 0.2466; 0.4903 0.4890 0.0032; 0.4845 0.4848 0.5009; 0.5166 0.2524 0.7474; 0.2656 0.9853 0.2516; 0.2373 0.7524 0.9993; 0.2294 0.7558 0.4983; 0.2544 0.2632 0.9865", "Zr": "0.0193 0.7551 0.7529; 0.9892 0.4783 0.9985; 0.0108 0.2650 0.2708; 0.7677 0.9808 0.7438; 0.7645 0.9923 0.2557; 0.7454 0.7657 0.0206; 0.7671 0.4893 0.2507; 0.7307 0.2533 0.9999; 0.4865 0.9843 0.9955; 0.4809 0.9896 0.4968; 0.5156 0.2560 0.2504; 0.2580 0.9875 0.7526; 0.2651 0.4877 0.7427; 0.2674 0.4896 0.2471; 0.2344 0.2529 0.4963", "O": "0.8550 0.8333 0.8665; 0.8800 0.8411 0.6212; 0.8694 0.8528 0.3764; 0.8803 0.8427 0.1357; 0.9622 0.5831 0.8260; 0.8197 0.5905 0.5299; 0.9405 0.5789 0.3055; 0.8146 0.5784 0.0524; 0.8860 0.3187 0.8874; 0.8820 0.3513 0.6205; 0.8647 0.3513 0.3793; 0.8859 0.3468 0.1323; 0.9346 0.0764 0.7655; 0.8065 0.0765 0.5476; 0.9377 0.0848 0.3090; 0.7929 0.0882 0.0799; 0.6135 0.8593 0.8750; 0.6268 0.8869 0.6252; 0.6121 0.8893 0.3747; 0.6306 0.8952 0.1289; 0.5746 0.6508 0.5771; 0.6857 0.6637 0.3077; 0.5732 0.6551 0.0705; 0.6049 0.3703 0.8856; 0.6196 0.3802 0.6196; 0.6183 0.3953 0.3753; 0.6345 0.3905 0.1277; 0.6766 0.1403 0.8235; 0.5655 0.1490 0.5728; 0.6784 0.1595 0.3236; 0.5507 0.1550 0.0722; 0.3659 0.8533 0.8718; 0.3746 0.8552 0.6205; 0.3645 0.8484 0.3720; 0.3885 0.8544 0.1206; 0.4666 0.5893 0.8221; 0.3251 0.5925 0.5710; 0.4348 0.5852 0.3172; 0.3218 0.5840 0.0683; 0.3711 0.3608 0.8675; 0.3811 0.3495 0.6214; 0.3663 0.3540 0.3716; 0.3860 0.3531 0.1207; 0.4238 0.0907 0.8241; 0.3125 0.0874 0.5714; 0.4291 0.0877 0.3209; 0.2923 0.0843 0.0677; 0.1256 0.8783 0.8721; 0.1291 0.8938 0.6228; 0.1149 0.8909 0.3777; 0.1473 0.8702 0.1364; 0.2024 0.6560 0.8176; 0.0719 0.6530 0.5720; 0.1861 0.6534 0.3255; 0.0783 0.6398 0.0774; 0.1280 0.3905 0.8743; 0.1335 0.3895 0.6243; 0.1187 0.3980 0.3760; 0.1316 0.3493 0.1198; 0.1716 0.1523 0.8295; 0.0630 0.1628 0.5511; 0.1805 0.1548 0.3131"}}, "notes_on_the_results": {"doubts": ["In every method the tetragonal cell has distorted with the cell's own period, and only 31 to 40% of the Hf and Zr that could have eight bonds keep them. That can halve its permittivity."]}, "run_times": ["one phase's search with PET-MAD, and its r²SCAN+rVV10 relaxations in our DFT code, 3 runs (94 atoms): 1,556 to 2,038 s each on 4 vCPUs (AMD EPYC).", "one phase's search with PET-MAD, and its r²SCAN+rVV10 relaxations in our DFT code, 3 runs (94 atoms): 1,509 to 3,041 s each on 8 vCPUs (AMD EPYC).", "one phase's r²SCAN+rVV10 relaxations in our DFT code as a clamped film, with starts and steps from PET-MAD, 3 runs (94 atoms): 263 to 385 s each on 8 vCPUs (AMD EPYC, Intel Xeon).", "r²SCAN+rVV10 relaxations and responses to fields and strains, for 3 phases, in our DFT code (94 atoms): 6,052 s on 16 vCPUs (Intel Xeon Platinum 8488C).", "the phases relaxed again in r²SCAN, in our DFT code, with steps from PET-MAD (94 atoms): 274 s on 8 vCPUs (AMD EPYC).", "r²SCAN relaxations and responses to fields and strains, for 3 phases, in our DFT code (94 atoms): 1,550 s on 16 vCPUs (AMD EPYC).", "the phases relaxed again in PBEsol, in our DFT code, with steps from PET-MAD (94 atoms): 215 s on 8 vCPUs (Intel Xeon).", "PBEsol relaxations and responses to fields and strains, for 3 phases, in our DFT code (94 atoms): 1,157 s on 16 vCPUs (AMD EPYC).", "the phases relaxed again in LDA, in our DFT code, with steps from PET-MAD (94 atoms): 159 s on 8 vCPUs (AMD EPYC).", "LDA relaxations and responses to fields and strains, for 3 phases, in our DFT code (94 atoms): 1,114 s on 16 vCPUs (AMD EPYC).", "HSE06 single points in our DFT code, with a search for lower electronic states (94 atoms): 28 s on one H100."]}